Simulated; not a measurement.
{"formula": "Mo3Si", "space_group": "Pm-3n", "property": "relaxed structure and ground state", "method": {"name": "r²SCAN", "program": "VASP 6.6.1", "in_general": "The crystal is relaxed with density functional theory in VASP, a plane-wave PAW code, using r²SCAN, a meta-GGA functional, with spin. DFT starts from a learned potential's guess (PET-MAD or PET-OMat) where that lies near the starting structure, and from the starting structure too where the guess goes far. A few collinear magnetic orders are tried wherever a moment survives, and the relaxation keeps the starting symmetry unless such an order lowers it. All this is at 0 K, for perfectly ordered crystals, without zero-point energy, spin–orbit coupling, a Hubbard U or long-range dispersion forces. VASP gives the energies, forces and stresses, and our own optimiser moves the atoms and the cell, with the stress corrected for the finite cutoff."}, "structure": {"cell": {"a": 4.885}, "sites": [["Mo", "6c", 0.25, 0, 0.5], ["Si", "2a", 0, 0, 0]], "relaxed_in": "r²SCAN", "starting_structure": "a measured one from the Crystallography Open Database", "before_relaxation": {"space_group": "Pm-3n", "cell": {"a": 4.889}, "sites": [["Mo", "6c", 0.25, 0, 0.5], ["Si", "2a", 0, 0, 0]]}}, "values": {"volume_Å3_per_atom": 14.57, "density_g_per_cm3": 9.0, "formation_energy_eV_per_atom": -0.33, "cohesive_energy_eV_per_atom": 5.71, "band_gap_eV": 0.0, "magnetic_order": "none"}, "measured": ["Measured at an unlisted temperature: a = 4.889 Å (Dopovidi Akademii Nauk Ukrains'koi RSR, Seriya A: Fiziko-Tekhnichni ta Matematichni Nauki, page 553, 1970; COD 1539541). The relaxed volume is 0.2% smaller."], "notes_on_the_results": {"notes": ["Relaxed Mo₃Si: space group Pm-3n, 8 atoms in the primitive cell, 14.57 Å³ per atom, 9.00 g/cm³", "Neighbours: Mo has 10 Mo (2 at 2.44 and 8 at 2.99 Å) and 4 Si at 2.73 Å. Si has 12 Mo at 2.73 Å [icosahedron].", "Formation energy: −0.330 eV per atom, from bcc Mo (space group Im-3m) and Si (space group Fd-3m).", "Magnetism: no moments. No lower state came from starting with parallel spins.", "Band gap (r²SCAN): none, so it is a metal. The density of states at the Fermi level, averaged over about 0.1 eV, is 0.41 per eV per atom."]}, "run_times": {"this_calculation": ["VASP, r²SCAN single point, 4 runs (8 atoms): from 51 s (54 k-points, spin-polarised, light settings) to 2.9 min (500 k-points) on 4 vCPUs (Intel Xeon), summing to 8.1 min.", "The learned potential PET-OMat, finite-difference Hessian to precondition DFT's relaxation (8 atoms): 8 s on 4 vCPUs (AMD EPYC).", "VASP, r²SCAN relaxation (8 atoms, 256 k-points, 2 steps): 3.5 min on 4 vCPUs (Intel Xeon).", "VASP, r²SCAN single point with band energies (8 atoms, 500 k-points, bands at 72 k-points): 4.4 min on 4 vCPUs (Intel Xeon).", "Together these used 65 vCPU-minutes."]}}